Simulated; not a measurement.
{"formula": "Zn2SnTe4", "space_group": "P-42m", "property": "orbital make-up of the electronic states", "method": {"name": "r²SCAN+rVV10, with Löwdin's projections of the states", "program": "our DFT code", "known_error": "In our tests on 61 crystals, our DFT code and VASP agreed within 0.05 eV on a centre and 1 point on a share nine times in ten, but another choice of orbitals often changes a share by 10 to 60% of itself, and typically moves a centre by 0.1 eV, or by 0.3 for an early metal's d and 0.7 for a metal's p."}, "notes": ["Our DFT code projects the states on free atoms' orbitals, made orthogonal by Löwdin's method, and our own script averages over energy, so counts and shares are approximate.", "A shell's centre is the mean energy of the middle 80% of its filled states, over all its element's atoms, and its marks are the means around their 10% and 90% points. Its count includes its share of the bonds, so a formally empty shell has one too.", "In our tests against measurement (in arXiv:1505.05245 and arXiv:2007.11150), r²SCAN put the d states of Zn and Cd 1.6 to 3.2 eV too high.", "Energies are from the Fermi level, and states are counted down to −17 eV. A shell may have gaps between its marks, so its centre is a mean and needn't be a level. Weight in a distant band can pull a mark far out, and the centre too.", "Densities of states are of both spins, and are converged to about 5%, except beside narrow peaks and in dips. Those at the Fermi level are averaged over about 0.1 eV, so beside a steep edge they take in its tail.", "The rest of the states lies in shells that aren't named, such as most elements' outer s, or in no orbital, as between the atoms. Most metals' empty p shells aren't projected on, so their neighbours' counts and shares take in part of that weight.", "These states are calculated without spin–orbit coupling, which would split Sn 5p and Te 5p."], "caution": "The crystal's structure or ground state is in some doubt; see the notes after the results.", "values": {"filled_shells": {"Zn 3d": {"electrons_per_atom": 10.0, "centre_eV": -6.98, "lower_mark_eV": -7.2, "upper_mark_eV": -6.8}, "Sn 5s": {"electrons_per_atom": 1.4, "centre_eV": -8.14, "lower_mark_eV": -12.0, "upper_mark_eV": -5.6}, "Sn 5p": {"electrons_per_atom": 2.2, "centre_eV": null, "lower_mark_eV": null, "upper_mark_eV": -1.9}, "Te 5s": {"electrons_per_atom": 1.9, "centre_eV": -11.08, "lower_mark_eV": -12.0, "upper_mark_eV": -6.8}, "Te 5p": {"electrons_per_atom": 4.6, "centre_eV": -2.43, "lower_mark_eV": -5.3, "upper_mark_eV": -0.7}}, "states_at_the_fermi_level_per_eV_per_atom": 0.005, "mean_states_per_eV_per_atom_in_ranges_from_the_fermi_level": {"−1.5 to 0 eV": 0.56, "−0.3 to 0 eV": 0.072, "0 to 0.3 eV": 0.006, "0 to 1.5 eV": 0.11}, "shares_at_the_fermi_level_percent": {"Te 5p": 91, "Zn 3d": 2, "Sn 5s": 2, "Sn 5p": 2, "Te 5s": 1, "the rest": 3}, "states_at_the_fermi_level_per_eV_per_atom_of_its_element": {"Zn 3d": 0.0, "Sn 5s": 0.001, "Sn 5p": 0.001, "Te 5s": 0.0, "Te 5p": 0.008}}, "structure": {"cell": {"a": 6.055, "c": 6.008}, "sites": [["Zn", "2e", 0.5, 0, 0], ["Sn", "1b", 0.5, 0.5, 0.5], ["Te", "4n", 0.2241, 0.2241, 0.257]], "relaxed_in": "r²SCAN+rVV10", "starting_structure": "a calculated one from the Alexandria database"}, "ground_state": {"method": "r²SCAN+rVV10", "program": "our DFT code", "energy_above_hull_meV_per_atom": 30, "magnetic_order": "none"}, "notes_on_the_results": {"notes": ["Part of Sn 5p lies far down, among the s bands, which pull its lower mark down to −11.2 eV, and can pull its centre too, which comes out at −4.49 eV, so neither is given as a value.", "Within 1.5 eV of the Fermi level the density of states, per eV and atom and averaged over about 0.1 eV, is highest (0.86) at −0.75 eV. Within 1.5 eV of the Fermi level it is lowest (0.002) at +0.05 eV.", "The remaining notes are on the crystal's structure and ground state.", "The ground state's bands, in r²SCAN+rVV10, touch or overlap only slightly, and that functional can close a real gap."]}, "run_times": {"this_property": ["Our DFT code, r²SCAN+rVV10 single point with density of states (7 atoms, 6×6×6 k-mesh, 11×11×11 k-mesh for the density of states): 35 s on 16 vCPUs (AMD EPYC)."]}}